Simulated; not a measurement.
{"material": "amorphous SiO₂/largely crystalline HfO₂ with an oxide layer of 75% Ca and 25% Ra", "family": "dipole layers between amorphous silica and largely crystalline hafnia", "design": {"dopant": "Ca", "codopant": "Ra", "share": 25}, "added_cations_1e14_per_cm2": {"Ca": 5.44, "Ra": 1.81}, "method": "Learned potentials made this structure. NEP89 quenched the two films, and PET-MAD relaxed them, and then, with every mass set to 25 u, melted the middle of the stack at 5000 K, held it at 3200 K for 4.5 ps, cooled it to 1400 K in 9 ps and then to 100 K, and relaxed it. r²SCAN at 500 eV (PAW, Γ point, dipole correction) then relaxed it for up to 12 steps, towards 0.12 eV/Å. Atoms tagged 0 stayed where the potentials put them, and those tagged 2 moved as one body. The undoped stacks' and crystalline oxides' values were calculated beforehand in the DFT code, with the same PAW files. A threshold shift is the vacuum step of a blank, which is the same stack with a layer of HfO₂, less this stack's.", "check_against_measurements": "This method missed its check: for six elements, differences between mean shifts were 0.32 V off, where 0.25 was allowed and predicting no change gives 0.44. That supports a large change's direction, and not its size. The other quantities are unchecked. No measured shift was compared for Ca. No measured shift was compared for Ra.", "limits": "There is no silicon channel, gate metal or fixed charge, and the layer was put at the interface by hand. The potentials have no explicit long-range electrostatics. PET-MAD's energies favour large dipoles more than r²SCAN's do, so it probably exaggerates differences between layers. The slab's free faces can set its gap. The melt's height is fixed by an assumed volume for each oxide, which the added thickness mostly repeats.", "note": "This is one small glass. Its step scatters from glass to glass by 0.6 to 1.2 V, depending on the layer, so only the mean of many is a prediction. A state's shares are as the DFT code divides it among the atoms, and another division would give other shares.", "zero_of_the_shifts": "The blank only adds HfO₂ to HfO₂, which should shift nothing, yet its vacuum step lies 0.26 ± 0.05 V from that of the stack with no layer, for an unknown cause. So the zero of these shifts is unsure by about that much, and those from the blank were mostly more negative than the measured ones.", "threshold_shift_of_all_cells_V": {"mean": -1.107, "standard_error": 0.083, "cells": 127, "mean_from_the_stack_with_no_layer": -0.846}, "r2SCAN": {"vacuum_step_hafnia_less_silica_eV": -0.806, "slab_gap_eV": 3.766, "highest_filled_state_shares": {"O": 0.96, "Si": 0.0, "Hf": 0.04, "Ca": 0.0, "Ra": 0.0}, "lowest_empty_state_shares": {"O": 0.51, "Si": 0.02, "Hf": 0.2, "Ca": 0.25, "Ra": 0.01}, "threshold_shift_V": -0.884, "largest_force_left_eV_per_angstrom": 0.195, "dopants": {"Ca": {"effective_coordination_number": 3.98, "oxygen_bond_angstrom": 2.342, "share_of_its_oxygens_on_Si": 0.7, "share_of_its_oxygens_on_Hf": 0.45}, "Ra": {"effective_coordination_number": 6.55, "oxygen_bond_angstrom": 2.82, "share_of_its_oxygens_on_Si": 0.23, "share_of_its_oxygens_on_Hf": 1.0}}, "Si_O_Si_bridges": 40, "oxygens_on_one_Si": 17, "O_O_bonds": 0}, "structure_from_the_learned_potentials": {"cell_angstrom": [10.5, 10.5, 29.0], "elements": "O O O O O O O O O Si O O Si Si O Si Si Si O O O O O O O Si O O O O O Si O O O O O O O O O O Si Si Si O Si O O O Si O O O Si Si O O Si Si Si O Si O Si Si O O Si O Si Si O Hf O O O O O O O Hf Hf O O O Hf Hf O Hf O O O Hf Hf O Hf O O O Hf O O O O O O Hf O O O O Hf O O Hf O Hf Hf O O O O Hf O Hf O O O O O Hf O Hf Hf O Hf Hf O Hf O Hf O O Ca Ca O O O O O Ca Ra Ca Ca O O O Ca Ra", "tags": "1001000100101011101011011101100011011110001100100000001011101111101100002221211212211121211222111111121212112122211111221221121112222212212221221111111111111111", "positions_angstrom": [[1.83, 2.047, 10.495], [7.977, 2.748, 6.907], [0.426, 9.484, 7.489], [0.138, 10.235, 14.455], [2.584, 2.646, 5.779], [4.185, 0.449, 6.24], [9.515, 9.741, 5.302], [1.647, 5.873, 9.906], [2.039, 4.202, 7.805], [7.746, 1.691, 8.102], [0.056, 9.473, 11.865], [6.371, 1.012, 7.645], [2.46, 0.81, 9.495], [0.568, 9.525, 5.863], [9.311, 9.256, 9.763], [5.283, 5.007, 9.736], [1.921, 2.299, 12.086], [9.56, 9.828, 8.277], [4.645, 8.904, 10.774], [1.297, 8.131, 5.365], [8.568, 6.16, 10.13], [4.102, 0.828, 9.691], [8.597, 4.931, 5.665], [8.195, 8.313, 11.989], [7.541, 2.17, 9.625], [0.912, 3.698, 14.559], [0.085, 3.268, 6.277], [8.009, 5.288, 12.803], [5.502, 6.087, 10.886], [8.351, 9.051, 7.521], [9.152, 0.88, 8.107], [5.559, 10.349, 6.898], [5.646, 3.936, 12.856], [7.826, 2.798, 11.917], [2.138, 6.81, 7.541], [1.776, 0.871, 12.864], [6.608, 10.408, 10.177], [4.83, 3.547, 10.356], [10.266, 7.253, 13.577], [9.245, 4.48, 8.249], [2.243, 1.184, 7.932], [7.773, 6.522, 7.616], [7.321, 3.826, 13.0], [0.886, 10.014, 13.079], [9.147, 3.828, 6.741], [1.614, 5.299, 5.482], [4.919, 2.871, 11.798], [8.038, 7.598, 5.28], [1.598, 0.23, 5.53], [6.657, 4.666, 8.876], [1.607, 3.85, 6.287], [4.051, 5.562, 8.799], [10.165, 6.702, 6.645], [6.602, 9.758, 5.758], [7.251, 1.37, 11.026], [1.216, 6.734, 6.206], [0.913, 3.402, 12.809], [5.0, 9.319, 16.001], [5.086, 10.035, 9.696], [2.69, 1.112, 6.362], [1.382, 7.32, 13.638], [4.357, 6.234, 18.87], [9.05, 9.522, 11.332], [1.901, 9.912, 9.943], [1.329, 7.814, 16.509], [8.066, 5.465, 8.797], [3.425, 2.849, 12.449], [8.443, 0.459, 11.715], [8.619, 6.443, 6.244], [5.19, 9.317, 8.13], [2.451, 5.576, 8.554], [8.099, 9.102, 5.909], [5.69, 3.997, 21.903], [4.22, 7.497, 23.29], [2.924, 2.25, 23.665], [6.729, 2.278, 19.988], [5.367, 9.247, 23.716], [6.872, 5.726, 20.098], [2.05, 6.362, 12.557], [8.219, 3.998, 21.713], [2.186, 7.155, 17.686], [6.806, 5.747, 22.194], [1.556, 2.25, 22.191], [3.683, 0.716, 14.886], [5.152, 2.82, 16.481], [2.498, 1.272, 17.198], [1.557, 9.249, 22.188], [1.793, 0.617, 15.469], [0.118, 2.247, 23.717], [1.912, 0.612, 19.12], [1.568, 2.391, 19.964], [2.925, 9.252, 23.663], [2.923, 5.753, 23.664], [4.22, 0.497, 23.293], [7.844, 4.011, 19.554], [4.129, 0.769, 18.829], [4.611, 0.852, 16.793], [9.381, 5.468, 18.927], [1.591, 9.372, 16.466], [7.832, 6.201, 15.551], [8.27, 7.024, 13.656], [2.97, 7.499, 21.706], [5.025, 5.791, 15.67], [5.365, 5.746, 23.716], [2.044, 8.832, 13.255], [8.174, 5.75, 23.67], [4.428, 8.751, 19.57], [5.915, 0.433, 19.565], [0.44, 4.0, 21.904], [9.445, 2.914, 19.3], [0.441, 7.499, 21.903], [0.118, 9.249, 23.716], [9.471, 7.498, 23.296], [1.915, 7.059, 15.157], [7.744, 4.141, 17.407], [5.906, 7.4, 19.432], [0.805, 4.449, 17.492], [6.383, 4.247, 15.974], [4.219, 3.996, 23.294], [8.22, 0.499, 21.711], [10.275, 7.324, 16.742], [8.176, 2.25, 23.671], [8.221, 7.498, 21.712], [0.546, 4.136, 19.429], [1.552, 5.822, 20.069], [6.807, 2.249, 22.196], [1.695, 9.182, 19.982], [6.868, 7.621, 17.727], [6.918, 9.224, 20.065], [2.97, 0.499, 21.707], [5.692, 0.499, 21.904], [9.472, 0.497, 23.294], [0.441, 0.499, 21.9], [1.555, 5.75, 22.19], [2.877, 7.459, 19.579], [5.366, 2.248, 23.72], [6.808, 9.248, 22.193], [5.99, 7.613, 15.975], [5.694, 7.498, 21.903], [9.47, 3.998, 23.297], [8.176, 9.251, 23.669], [9.543, 5.45, 16.827], [2.967, 3.999, 21.709], [0.117, 5.749, 23.718], [2.575, 7.956, 10.602], [3.011, 5.092, 16.962], [5.728, 1.465, 11.893], [0.118, 0.284, 18.445], [7.434, 3.385, 14.565], [10.181, 4.645, 15.033], [6.477, 0.536, 17.679], [6.801, 7.764, 10.232], [9.516, 8.446, 19.386], [4.847, 9.792, 13.536], [3.755, 5.203, 13.456], [0.645, 2.254, 15.235], [6.57, 8.078, 14.111], [2.379, 4.266, 14.893], [10.421, 5.292, 11.135], [9.029, 1.471, 16.96]]}, "structure_after_r2SCAN": {"cell_angstrom": [10.5, 10.5, 29.0], "elements": "O O O O O O O O O Si O O Si Si O Si Si Si O O O O O O O Si O O O O O Si O O O O O O O O O O Si Si Si O Si O O O Si O O O Si Si O O Si Si Si O Si O Si Si O O Si O Si Si O Hf O O O O O O O Hf Hf O O O Hf Hf O Hf O O O Hf Hf O Hf O O O Hf O O O O O O Hf O O O O Hf O O Hf O Hf Hf O O O O Hf O Hf O O O O O Hf O Hf Hf O Hf Hf O Hf O Hf O O Ca Ca O O O O O Ca Ra Ca Ca O O O Ca Ra", "tags": "1001000100101011101011011101100011011110001100100000001011101111101100002221211212211121211222111111121212112122211111221221121112222212212221221111111111111111", "positions_angstrom": [[2.025, 2.023, 10.496], [7.977, 2.748, 6.907], [0.426, 9.484, 7.489], [0.673, 10.4, 14.626], [2.584, 2.646, 5.779], [4.185, 0.449, 6.24], [9.515, 9.741, 5.302], [1.638, 5.84, 9.899], [2.039, 4.202, 7.805], [7.746, 1.691, 8.102], [0.243, 9.836, 11.969], [6.371, 1.012, 7.645], [2.592, 0.776, 9.483], [0.568, 9.525, 5.863], [9.484, 9.312, 9.796], [5.293, 5.013, 9.73], [2.269, 2.332, 12.063], [9.56, 9.828, 8.277], [4.904, 8.895, 10.761], [1.297, 8.131, 5.365], [8.588, 6.118, 10.131], [4.236, 0.824, 9.657], [8.597, 4.931, 5.665], [8.616, 8.214, 11.99], [7.627, 2.23, 9.61], [1.572, 3.843, 14.433], [0.085, 3.268, 6.277], [8.463, 5.255, 12.772], [5.507, 6.077, 10.912], [8.351, 9.051, 7.521], [9.152, 0.88, 8.107], [5.559, 10.349, 6.898], [6.081, 3.95, 12.718], [8.25, 2.761, 11.835], [2.138, 6.81, 7.541], [2.194, 0.935, 12.904], [6.778, 10.44, 10.064], [4.945, 3.534, 10.326], [10.802, 7.275, 13.549], [9.245, 4.48, 8.249], [2.243, 1.184, 7.932], [7.773, 6.522, 7.616], [7.738, 3.796, 12.922], [1.218, 10.133, 13.165], [9.147, 3.828, 6.741], [1.614, 5.299, 5.482], [5.206, 2.908, 11.773], [8.038, 7.598, 5.28], [1.598, 0.23, 5.53], [6.657, 4.666, 8.876], [1.607, 3.85, 6.287], [4.051, 5.562, 8.799], [10.165, 6.702, 6.645], [6.602, 9.758, 5.758], [7.446, 1.356, 10.985], [1.216, 6.734, 6.206], [1.294, 3.47, 12.745], [5.81, 9.539, 16.005], [5.237, 10.042, 9.675], [2.69, 1.112, 6.362], [1.918, 7.381, 13.526], [5.659, 6.902, 18.16], [9.3, 9.538, 11.385], [2.086, 9.856, 9.914], [2.231, 7.936, 16.36], [8.066, 5.465, 8.797], [3.759, 2.851, 12.442], [8.423, 0.325, 11.807], [8.619, 6.443, 6.244], [5.19, 9.317, 8.13], [2.451, 5.576, 8.554], [8.099, 9.102, 5.909], [6.89, 4.236, 21.699], [5.42, 7.737, 23.086], [4.125, 2.49, 23.461], [7.756, 2.448, 19.818], [6.567, 9.486, 23.512], [7.894, 5.952, 19.878], [2.668, 6.517, 12.432], [9.42, 4.238, 21.509], [3.166, 7.312, 17.504], [8.007, 5.986, 21.99], [2.756, 2.49, 21.986], [4.502, 0.919, 14.769], [5.766, 3.214, 16.558], [3.342, 1.507, 17.029], [2.757, 9.488, 21.984], [2.597, 0.773, 15.343], [1.318, 2.486, 23.513], [2.828, 0.864, 18.938], [2.621, 2.662, 19.781], [4.126, 9.491, 23.459], [4.124, 5.993, 23.46], [5.42, 0.737, 23.089], [8.858, 4.153, 19.389], [4.981, 0.962, 18.687], [5.412, 1.167, 16.69], [10.391, 5.674, 18.848], [2.579, 9.478, 16.239], [8.561, 6.214, 15.571], [8.837, 6.982, 13.694], [4.17, 7.738, 21.502], [5.808, 5.896, 15.496], [6.565, 5.986, 23.512], [2.337, 8.936, 13.131], [9.375, 5.99, 23.466], [5.621, 9.056, 19.535], [6.789, 0.601, 19.418], [1.64, 4.239, 21.7], [10.493, 3.127, 19.133], [1.641, 7.739, 21.699], [1.319, 9.488, 23.512], [10.671, 7.738, 23.092], [2.643, 7.145, 14.974], [8.652, 4.26, 17.318], [7.16, 7.743, 19.27], [1.721, 4.66, 17.327], [7.184, 4.452, 15.948], [5.419, 4.236, 23.09], [9.42, 0.738, 21.507], [11.177, 7.489, 16.659], [9.376, 2.49, 23.467], [9.422, 7.737, 21.508], [1.558, 4.384, 19.275], [2.795, 6.048, 19.849], [8.008, 2.489, 21.992], [2.859, 9.381, 19.742], [8.049, 8.054, 17.536], [8.088, 9.542, 19.859], [4.17, 0.739, 21.503], [6.892, 0.739, 21.7], [10.673, 0.737, 23.09], [1.642, 0.738, 21.696], [2.755, 5.99, 21.986], [4.027, 7.749, 19.312], [6.567, 2.487, 23.516], [8.008, 9.488, 21.989], [6.647, 7.768, 16.164], [6.894, 7.737, 21.699], [10.67, 4.238, 23.093], [9.376, 9.491, 23.465], [10.41, 5.623, 16.768], [4.168, 4.239, 21.505], [1.317, 5.989, 23.514], [2.85, 7.907, 10.571], [3.876, 5.05, 16.64], [6.01, 1.505, 11.858], [1.095, 0.454, 18.236], [7.885, 3.35, 14.478], [10.859, 4.776, 14.966], [7.272, 0.853, 17.518], [6.953, 7.75, 10.435], [10.689, 8.621, 19.226], [5.783, 9.954, 13.675], [4.469, 5.557, 13.269], [1.446, 2.422, 15.187], [7.216, 8.107, 14.214], [3.048, 4.45, 14.608], [10.385, 4.933, 10.885], [9.82, 1.566, 16.775]]}, "run_times": ["melt and quench of 2 cells with the learned potential PET-MAD, 64 runs (160 atoms): 3,443 to 6,582 s each on 4 vCPUs (AMD EPYC, Intel Xeon).", "r²SCAN relaxation, 127 runs (160 atoms): 231 to 2,718 s each on 16 vCPUs (AMD EPYC, Intel Xeon).", "HSE06 single point, 4 runs (160 atoms): 812 to 946 s each on 16 vCPUs (Intel Xeon)."]}